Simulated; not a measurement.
{"formula": "Ca2CuZn3Ge4", "space_group": "P-4m2", "property": "electric field gradients and quadrupole couplings", "method": {"name": "r²SCAN", "program": "dft", "known_error": "In our tests on 74 crystals, 83 quadrupole couplings of various elements lay typically 10% from the measured ones, and within 25% four times in five, though small ones can be far off."}, "notes": ["The gradients are for atoms at rest. Vzz is the tensor's principal value of largest size. A coupling is the size of eQVzz/h, for the isotope's tabulated quadrupole moment Q (Stone, IAEA, INDC(NDS)-0833, 2021). A site's number counts its element's sites in the structure's order."], "caution": "Some of these results are doubtful; see the notes after them.", "structure": {"cell": {"a": 4.182, "c": 10.659}, "sites": [["Ca", "2g", 0, 0.5, 0.2393], ["Cu", "1a", 0, 0, 0], ["Zn", "1b", 0.5, 0.5, 0], ["Zn", "2g", 0, 0.5, 0.641], ["Ge", "1c", 0.5, 0.5, 0.5], ["Ge", "1d", 0, 0, 0.5], ["Ge", "2g", 0, 0.5, 0.8685]], "relaxed_in": "r²SCAN", "starting_structure": "a calculated one from the Alexandria database"}, "values": {"sites": {"Ca": {"Vzz_1e21_V_per_m2": 0.98, "asymmetry": 0.43, "isotope": "43Ca", "quadrupole_coupling_size_MHz": 0.968, "highest_NQR_line_MHz": 0.204}, "Cu": {"Vzz_1e21_V_per_m2": -0.8, "asymmetry": 0.0, "Vzz_axis": "along c", "isotope": "63Cu", "quadrupole_coupling_size_MHz": 4.25, "highest_NQR_line_MHz": 2.13}, "Zn1": {"Vzz_1e21_V_per_m2": -1.68, "asymmetry": 0.0, "isotope": "67Zn", "quadrupole_coupling_size_MHz": 4.95, "highest_NQR_line_MHz": 1.49}, "Zn2": {"Vzz_1e21_V_per_m2": -4.12, "asymmetry": 0.05, "isotope": "67Zn", "quadrupole_coupling_size_MHz": 12.2, "highest_NQR_line_MHz": 3.65}, "Ge1": {"Vzz_1e21_V_per_m2": -11.0, "asymmetry": 0.0, "isotope": "73Ge", "quadrupole_coupling_size_MHz": 52.2, "highest_NQR_line_MHz": 8.7}, "Ge2": {"Vzz_1e21_V_per_m2": -11.5, "asymmetry": 0.0, "isotope": "73Ge", "quadrupole_coupling_size_MHz": 54.7, "highest_NQR_line_MHz": 9.12}, "Ge3": {"Vzz_1e21_V_per_m2": 0.87, "asymmetry": 0.31, "isotope": "73Ge", "quadrupole_coupling_size_MHz": 4.11, "highest_NQR_line_MHz": 0.68}}}, "ground_state": {"method": "r²SCAN", "program": "dft", "energy_above_hull_meV_per_atom": 38, "magnetic_order": "none"}, "notes_on_the_results": {"notes": ["By Löwdin's projections, Cu's d orbitals hold 9.74 electrons, and dxy + dx²−y² − (dxz + dyz)/2 − dz² is +0.03, with z along the axis of Vzz. These counts move charge from anions to cations, so they compare only between sites with like neighbours, and to about 0.03 electron. A positive imbalance makes Vzz more positive, but uneven p orbitals, which aren't counted, often outweigh it.", "At Ca, Zn1, Zn2, Ge1, Ge2 and Ge3, a coarser mesh of k-points may change the gradient by up to a quarter, or by 0.04 × 10²¹ V/m² where it is small."]}, "run_times": {"this_property": ["r²SCAN single point with electric field gradients (10 atoms, 2,250 k-points): 34 s on 16 vCPUs (AMD EPYC).", "r²SCAN single point with electric field gradients (10 atoms, 968 k-points): 63 s on 4 vCPUs (AMD EPYC).", "r²SCAN single point (10 atoms, 486 k-points): 39 s on 4 vCPUs (AMD EPYC).", "Together these used 16 vCPU-minutes."]}}